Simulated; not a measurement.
{"film": "amorphous InGaZnO₄", "defect": "one added H", "method": "Plane-wave PAW DFT in VASP 6.6.1, with the potentials In_d, Ga_d_GW, Zn, O and H, at 450 eV, in a periodic amorphous cell of about 72 metal atoms, made self-consistent at the one k-point (¼, ¼, ¼). Each run begins with a rough one in PBEsol, which in a charged cell gives a BRMIX warning, as it starts from neutral atoms. Every run is a single point at a structure that r²SCAN relaxed in our DFT code, in a cell that a learned potential had quenched. A defect's structure is a minimum from a search about one site. It needn't be the lowest there, nor its charge the stable one. The cell has one defect for about 100 O, and a uniform background cancels any charge. Its O are matched to the perfect film's by the least movement, which also names any vacant site, and a distance from the defect is from the nearest of that site and its H. r²SCAN and LAK are meta-GGAs, and HSE06 is a screened hybrid. A shift is a core electron's binding energy, as XPS sees it, less its element's mean in the perfect cell. An initial-state shift has no hole, and is that of the depth of r²SCAN's 1s level, for the metals too. A shift with the hole comes from the cost in total energy of taking an electron from one atom's O 1s, In 3d, Ga 2p or Zn 2p shell and out of the cell, while the valence electrons relax, without spin, and the atoms and the other core electrons are held. That cost less the 1s level's depth is set against its mean over eight O, or two atoms of that metal, drawn at random from the perfect cell, and the difference is added to the initial-state shift. A defect's cell is aligned with the perfect one on the levels of the half of the atoms that lie furthest from the defect. The atoms described are any hydroxyl's O, the nearest metal to any H on metal and, where electrons are trapped, the nearby metal or pair of metals whose spheres gain most s electrons in r²SCAN. Beside an H, those must also match the metals that hold the electrons in our DFT code. If that leaves no O or no metal, the most changed one is added, which is that within 4 Å whose 1s level the defect moves most, up or down. In, Ga and Zn count as bonded to O within 2.65, 2.35 and 2.5 Å, and to H within 2.45, 2.2 and 2.25, and H to O within 1.3.", "film's_making": "The film is modelled by 8 cubic, periodic and stoichiometric cells of 168 atoms, with no surface and no hydrogen of their own. A learned potential cooled each from a melt, at 10 K/ps from 1,900 to 700 K, at no pressure. r²SCAN relaxed the cells to zero pressure, though a cube keeps a shear stress of about 1 GPa, and aged them: it put a vacancy (neutral, and +2) or a proton at each O, or a hydride beside each metal atom, relaxed, undid that and relaxed again, and kept any form that was over 0.04 eV lower with no O–O or metal–metal bond. A wider search can still find lower ones. A sputtered or ALD film isn't made so, and its structure may differ.", "known_errors": "An initial-state shift can have the wrong sign beside a defect: in our first 450 or so defects, r²SCAN's hole added 0.4 to 1.0 eV at a hydroxyl, and took 0.3 to 1.0 eV from a metal with trapped electrons, 0.2 ± 0.1 from a hydride's metal and 0.1 ± 0.2 from an O beside a vacancy. Beside a charged defect that was alone, with no free carriers, the shifts would be roughly 0.2 eV higher for each positive charge and lower for each negative one, which can be 100% of them, and that isn't added. The few drawn atoms leave the zero of the shifts with a hole unsure by about 0.04 eV, or 8% of a shift of 0.5 eV. In five defects' cells, a cutoff of 600 eV or four k-points moved r²SCAN's shifts by at most 0.01 eV, or 2% of their mean size. Between gases, such shifts were within about 5% of those of PySCF with all electrons, though each metal had only two or three gases. No larger cell was tried, and no second code has repeated a film.", "lab_check": "Against hydroxyls' measured O 1s shifts in eight crystalline hydroxides and oxyhydroxides, r²SCAN's were 14% (0.16 eV) off on average, mostly too small, which passes our bar of 25%. LAK's and HSE06's were 12% off. In amorphous InGaZnO₄, ZnGa₂O₄ and ZnAl₂O₄, seven separations of O 1s from a metal's line, less the same in that metal's own oxide, were 92% (0.23 eV) off in r²SCAN, which misses that bar, though the sources themselves scatter by 0.1 to 0.3 eV. The shifts of metal–metal bonds in GaSe and InSe had the right sign and were 33% too small, but are too few for a test. No shift at a vacancy or a hydride was checked.", "series": "XPS shifts: added H atoms in amorphous InGaZnO₄", "cell": {"name": "cell 7, site 153", "atoms_with_no_defect": "In24 Ga24 Zn24 O96", "side_Å": 12.85, "film's_density_g/cm³": 5.84}, "charge": "−1", "hydrogen_is": "a hydroxyl", "atoms_within_4_Å_of_the_defect_or_described_below,_by_their_numbers_in_this_cell,_xyz_in_Å": "H 168: 0.00 0.00 0.00; O 85: 0.19 -0.69 0.70; O 128: -0.02 1.37 -0.90; Zn 70: 2.03 -0.20 0.92; Zn 62: -2.18 -0.46 0.91; In 23: -0.09 -2.75 0.35; Ga 40: 1.07 1.20 -2.39; O 148: -2.16 -1.89 -0.31; O 153: -1.65 0.60 2.42; Zn 65: -0.12 3.09 0.10; O 138: -2.96 0.94 -0.25; In 15: -1.91 1.66 -1.84; O 122: 1.28 -0.58 -2.89; O 130: 1.98 1.39 2.20; O 131: -1.63 -0.40 -2.94; Ga 33: -0.27 -1.66 -2.98; O 139: 2.06 -2.95 -0.03; O 166: -0.13 -3.13 -1.81; Zn 71: 0.47 2.16 3.03; O 91: -0.81 3.18 1.92; Zn 67: -3.11 -1.44 -1.96; O 77: 0.42 -3.14 2.43; In 21: 3.93 0.66 -0.44", "about_this_form": ["A wider search in r²SCAN has since found a lower form at this site and charge.", "Its H is bonded as at charge +1, and metals nearby trap the two further electrons. Except in Ga-rich films with no In, such forms nearly always lie over their site's form at +1 in HSE06, even with the Fermi level at the conduction edge.", "The film doesn't go back once this defect is undone, so its changes include a lasting rearrangement."], "atoms": [{"line": "O 1s of atom 85", "is": "a hydroxyl's O", "neighbours_(and_how_many_O_each_metal_has)": "Zn at 1.91 Å (3 O), In at 2.11 Å (6 O), Zn at 2.40 Å (5 O); H at 0.998 Å", "from_the_defect_Å": 1.0, "in_the_perfect_film": "Ga at 1.89 Å (5 O), Zn at 1.91 Å (4 O), In at 2.02 Å (5 O)", "moved_from_there_Å": 2.8, "initial-state_shift_in_r²SCAN_eV": 0.23, "of_which_the_change_from_the_perfect_film_eV": 1.25, "shift_with_the_hole_eV": {"r²SCAN": 0.69, "LAK": 0.77, "HSE06": 0.68}}, {"line": "In 3d of atom 21", "is": "a metal with a share of the trapped electrons", "neighbours": "O at 2.06, 2.20 and 2.25 Å; nearest metal Zn at 2.48 Å", "from_the_defect_Å": 4.01, "in_the_perfect_film": "O at 2.02, 2.05, 2.06, 2.08 and 2.63 Å; nearest metal Ga at 3.14 Å", "moved_from_there_Å": 0.42, "s_electrons_gained_in_r²SCAN": 0.19, "initial-state_shift_in_r²SCAN_eV": -0.07, "of_which_the_change_from_the_perfect_film_eV": 0.26, "shift_with_the_hole_eV": {"r²SCAN": -0.5, "LAK": -0.51, "HSE06": -0.6}}, {"line": "Zn 2p of atom 70", "is": "a metal with a share of the trapped electrons", "neighbours": "O at 1.91, 2.04 and 2.12 Å; nearest metal In at 2.48 Å", "from_the_defect_Å": 2.24, "in_the_perfect_film": "O at 1.88, 1.91, 1.97 and 2.12 Å; nearest metal Ga at 2.91 Å", "moved_from_there_Å": 1.23, "s_electrons_gained_in_r²SCAN": 0.08, "initial-state_shift_in_r²SCAN_eV": 0.58, "of_which_the_change_from_the_perfect_film_eV": 1.06, "shift_with_the_hole_eV": {"r²SCAN": 0.0, "LAK": -0.07, "HSE06": -0.05}}], "other_atoms_within_4_Å": {"columns": "the atom (and its neighbours), its distance from the defect in Å, its initial-state shift in r²SCAN, and the change in that from the perfect film, in eV", "rows": ["O 128 (InGaZn, was InGaZn2) 1.64 0.17 0.38", "Zn 62 (5 O, was 4 O) 2.41 -0.29 -0.31", "In 23 (6 O, was 5 O) 2.78 -0.20 0.07", "Ga 40 (4 O, was 5 O) 2.88 0.23 0.54", "O 148 (InZn3, was InZn2) 2.89 -0.81 -0.07", "O 153 (InGaZn) 2.99 -0.28 -0.12", "Zn 65 (4 O) 3.10 0.33 0.12", "O 138 (InGaZn, was InGaZn2) 3.11 -0.62 -1.19", "In 15 (6 O) 3.12 0.20 -0.14", "O 122 (InGa2) 3.21 0.60 0.60", "O 130 (InGaZn2) 3.27 0.10 -0.16", "O 131 (In2GaZn) 3.38 0.41 0.12", "Ga 33 (4 O) 3.43 0.34 0.26", "O 139 (In2Zn) 3.60 -0.60 0.02", "O 166 (In2GaZn) 3.62 0.36 -0.01", "Zn 71 (4 O) 3.75 -0.02 0.01", "O 91 (GaZn3) 3.80 0.21 0.04", "Zn 67 (4 O) 3.95 0.29 -0.29", "O 77 (In2GaZn) 3.99 -0.30 -0.63"]}, "initial-state_shifts_in_r²SCAN_of_the_cell's_95_O_other_than_a_hydroxyl's": {"mean_change_from_the_perfect_film_of_the_11_within_4_Å_eV": -0.09, "greatest_eV": {"here": 0.9, "at_the_same_sites_in_the_perfect_film": 0.81}, "number_over_+0.8_eV": {"here": 3, "at_the_same_sites_in_the_perfect_film": 1}}, "rough_addition_to_the_shifts_beside_the_defect_if_it_were_alone,_with_no_background_or_free_carriers,_as_a_point_charge_in_the_film's_calculated_static_permittivity_eV": -0.2, "mean_seconds_for_one_hole_on_16_vCPUs,_with_the_last_two_starting_from_r²SCAN's_orbitals": {"the start in PBEsol": 221, "r²SCAN": 354, "LAK": 477, "HSE06": 2441}, "run_times": ["r²SCAN ground state, with core levels and field gradients, in VASP, 2 runs (168 to 169 atoms): 541 to 714 s each on 16 vCPUs (AMD EPYC).", "single points with a core hole in r²SCAN, then LAK, then HSE06, in VASP, 3 runs (169 atoms): 2,849 to 4,393 s each on 16 vCPUs (AMD EPYC, Intel Xeon).", "LAK ground state, with core levels and field gradients, in VASP (169 atoms): 1,207 s on 16 vCPUs (AMD EPYC).", "HSE06 ground state, with core levels and field gradients, in VASP (169 atoms): 3,215 s on 16 vCPUs (Intel Xeon)."]}